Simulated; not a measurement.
{"formula": "BaRuSi", "space_group": "Cmcm", "property": "band gap", "method": {"name": "HSE06, without phonons or spin–orbit coupling", "program": "dft", "known_error": "In our tests HSE06 closed several narrow gaps, of up to 0.3 eV, and an optical one of 0.75 eV. A zero can also be false where the real crystal has a lower symmetry."}, "caution": "The crystal's structure or ground state is in some doubt; see the notes after the results.", "structure": {"cell": {"a": 4.254, "b": 19.082, "c": 4.288}, "sites": [["Ba", "4c", 0, 0.1116, 0.25], ["Ru", "4c", 0, 0.7497, 0.25], ["Si", "4c", 0, 0.3031, 0.25]], "relaxed_in": "r²SCAN+rVV10", "starting_structure": "a calculated one from the Alexandria database"}, "values": {"band_gap_eV": 0.0}, "ground_state": {"method": "r²SCAN+rVV10", "program": "dft", "energy_above_hull_meV_per_atom": 8, "band_gap_eV": 0.0, "magnetic_order": "ferromagnetic", "kind_of_order_is_decided_in_this_method": false}, "notes_on_the_results": {"notes": ["Neither spin has a gap at the Fermi level in HSE06.", "Most of the net moment is lost in this run of HSE06.", "The remaining notes are on the crystal's structure and ground state.", "The crystal lies 8 meV per atom above another structure of this formula, one from OQMD in space group P4/nmm.", "The magnetic order is undecided, since no order with opposed spins was tried. DFT often gives a metal weak moments that the real one lacks, so this one's may not be real."]}, "run_times": {"this_property": ["HSE06 single point with band energies (6 atoms, 100 k-points, bands at 9 k-points, spin-polarised): 55 s on 16 vCPUs (AMD EPYC)."]}}